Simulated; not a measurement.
{"material": "monolayer PbI₂ on Sn(101)", "family": "contacts to monolayer semiconductors", "design": {"channel": "PbI2", "contact": "Sn", "face": "(101)"}, "system": "monolayer PbI₂ on Sn(101)", "channel": "PbI₂", "contact": "Sn", "contact_structure": "white tin", "contact_face": "(101)", "method": "One unstrained sheet on a slab of the contact, relaxed in r²SCAN+rVV10 by our DFT code, with 0.1 eV of Gaussian smearing, from a structure that the learned potential PET-MAD had chosen and relaxed. The Fermi level and the electrostatic potential are from r²SCAN+rVV10 single points in our DFT code. The work of separation is from r²SCAN+rVV10 single points on the whole and its two parts, in our DFT code. The free sheet's HSE06 band edges, from our DFT code, with spin–orbit shifts from HSE06 runs with and without the coupling in our DFT code, are placed by the electrostatic potential at the sheet's innermost atoms. The values are the cells' weighted mean. The check against measurements used spin–orbit shifts from r²SCAN+rVV10 in VASP, and wasn't repeated with the shifts that are used here.", "check_against_measurements": {"summary": "Against published spectra of 18 monolayers on clean conductors (such as those of Bruix et al.), hole barriers were 0.20 eV off (root mean square, and 0.64 at worst), and the change from one channel to another 0.13 eV off, while three monolayer transistors' electron barriers (Xing et al. and Liu et al.) were 0.16 to 0.63 eV under the calculated ones. The change from one contact to another is much less sure: in those spectra it was 0.23 eV off, no better than predicting no change (0.20), and in devices, mostly of thicker flakes that were calculated as one sheet, it was 0.34 eV off against 0.42, a gain that rests on one laboratory's series, with only 5 of 14 large calculated changes measured at half their size or more. One more measured contact gave no result, as its relaxation didn't settle. A later comparison, with one spectrum each of MoSSe, WSSe, PtTe₂, phosphorene, arsenene and PbI₂ (such as that of Sakano et al.), was worse: their hole barriers were 0.38 eV off (0.73 for phosphorene), and a change of channel 0.41 eV, against 0.73 for predicting none. Beyond those, only the dichalcogenides of Mo and W, PtSe₂, InSe and GaSe were compared. The other properties, the metallic compounds and most of the other contacts weren't.", "properties": {"electron barrier": {"bar": "missed, with an error of 0.23 eV in a change of contact in spectra, against 0.20 for predicting no change, though it met the bar in devices and, over all the spectra, for a change of channel", "least_change_taken_as_resolved": "0.45 eV"}, "hole barrier": {"bar": "missed, with an error of 0.23 eV in a change of contact in spectra, against 0.20 for predicting no change, though it met the bar in devices and, over all the spectra, for a change of channel", "least_change_taken_as_resolved": "0.45 eV"}}, "failed": {"a barrier's change between two contacts, against spectra": "an error in a change of 0.23 eV, against a bar of 0.40 and 0.20 for predicting no change, though it beat that against devices"}}, "limits": "This is an ideal, clean and static contact to an undoped sheet, unlike a metal that is evaporated straight onto one. The free sheet's edges are moved rigidly, which leaves out the contact's screening of the gap and the mixing of their states. Barriers read from transistors can be far lower. Only pure Fe, Co and Ni have spin, and no charge density wave is looked for, though a contact's free top layer can relax into one. The sheet can shift one thin slab's work function by up to about 0.3 eV.", "caution": "Some of these results are doubtful; see the notes after them.", "definitions": "The electron barrier is the sheet's conduction edge less the Fermi level, and the hole barrier the Fermi level less its valence edge. The spacing is between the two facing planes of atoms. The work of separation parts the two without letting either relax.", "free_sheet": {"structure": "1T", "lattice_A": [4.556, 4.556], "ionisation_energy_eV": 6.732, "electron_affinity_eV": 4.278}, "values": {"electron_barrier_eV": -0.21, "hole_barrier_eV": 2.664, "work_function_of_slab_underside_eV": 4.152, "vacuum_level_change_on_adding_sheet_eV": -0.098, "rigid_work_of_separation_J_per_m2": 0.231, "spacing_between_outer_planes_A": 3.516}, "cells": [{"contact_thickness": "8 planes", "contact_strains": [0.0268, 0.0112], "area_A2": 161.77, "weight": 0.5, "values": {"electron_barrier_eV": -0.144, "hole_barrier_eV": 2.598, "work_function_of_slab_underside_eV": 4.211, "vacuum_level_change_on_adding_sheet_eV": -0.091, "rigid_work_of_separation_J_per_m2": 0.224, "spacing_between_outer_planes_A": 3.535}, "largest_force_eV_per_A": 0.01, "structure_from_learned_potential": {"cell_A": [[13.667, 0.0, 0.0], [-6.834, 11.836, 0.0], [0.0, 0.0, 29.716]], "symbols": ["I", "Pb", "I", "I", "Pb", "I", "I", "Pb", "I", "I", "Pb", "I", "I", "Pb", "I", "I", "Pb", "I", "I", "Pb", "I", "I", "Pb", "I", "I", "Pb", "I", "Sn", "Sn", "Sn", "Sn", "Sn", "Sn", "Sn", "Sn", "Sn", "Sn", "Sn", "Sn", "Sn", "Sn", "Sn", "Sn", "Sn", "Sn", "Sn", "Sn", "Sn", "Sn", "Sn", "Sn", "Sn", "Sn", "Sn", "Sn", "Sn", "Sn", "Sn", "Sn", "Sn", "Sn", "Sn", "Sn", "Sn", "Sn", "Sn", "Sn", "Sn", "Sn", "Sn", "Sn", "Sn", "Sn", "Sn", "Sn", "Sn", "Sn", "Sn", "Sn", "Sn", "Sn", "Sn", "Sn", "Sn", "Sn", "Sn", "Sn", "Sn", "Sn", "Sn", "Sn"], "positions_A": [[11.514, 0.366, 22.706], [11.531, 3.022, 20.855], [13.793, 1.732, 18.911], [9.228, 4.346, 22.7], [9.229, 6.949, 20.764], [11.547, 5.604, 18.906], [6.974, 8.275, 22.662], [6.95, 10.914, 20.784], [9.222, 9.594, 18.891], [16.055, 0.388, 22.686], [16.076, 3.021, 20.806], [18.365, 1.672, 18.906], [13.823, 4.334, 22.716], [13.793, 6.958, 20.812], [16.072, 5.655, 18.899], [11.493, 8.253, 22.68], [11.5, 10.898, 20.804], [13.774, 9.587, 18.91], [20.612, 0.381, 22.7], [20.614, 3.023, 20.821], [22.917, 1.699, 18.969], [18.349, 4.351, 22.69], [18.362, 6.964, 20.766], [20.626, 5.616, 18.85], [16.091, 8.253, 22.69], [16.058, 10.89, 20.831], [18.329, 9.603, 18.888], [-2.661, 10.55, 15.429], [1.608, 9.051, 15.416], [5.87, 7.584, 15.416], [-3.537, 6.124, 15.408], [0.734, 4.624, 15.421], [5.006, 3.164, 15.404], [9.286, 1.671, 15.38], [-0.099, 0.171, 15.422], [7.807, 4.232, 15.088], [12.074, 2.748, 15.076], [2.68, 1.276, 15.073], [0.124, 11.634, 15.079], [4.387, 10.157, 15.05], [8.661, 8.685, 15.064], [-0.74, 7.197, 15.074], [3.523, 5.719, 15.066], [-1.788, 9.016, 12.792], [2.483, 7.537, 12.792], [6.754, 6.057, 12.792], [-2.642, 4.578, 12.792], [1.629, 3.098, 12.792], [5.9, 1.619, 12.792], [10.171, 0.139, 12.792], [-6.058, 10.496, 12.792], [8.656, 2.763, 12.497], [-0.74, 1.283, 12.497], [-3.302, 11.64, 12.497], [0.969, 10.16, 12.497], [5.24, 8.681, 12.497], [-4.157, 7.201, 12.497], [0.114, 5.722, 12.497], [4.385, 4.242, 12.497], [-1.012, 7.676, 9.926], [3.258, 6.197, 9.926], [7.53, 4.717, 9.926], [-1.867, 3.238, 9.926], [2.404, 1.758, 9.926], [6.675, 0.279, 9.926], [4.113, 10.635, 9.926], [-5.284, 9.156, 9.926], [9.431, 1.422, 9.623], [-6.798, 11.779, 9.623], [-2.527, 10.3, 9.623], [1.744, 8.82, 9.623], [6.015, 7.341, 9.623], [-3.382, 5.861, 9.623], [0.889, 4.382, 9.623], [5.16, 2.902, 9.623], [-0.238, 6.336, 7.331], [4.034, 4.857, 7.331], [8.304, 3.377, 7.331], [-1.092, 1.898, 7.331], [3.179, 0.418, 7.331], [0.617, 10.775, 7.331], [4.888, 9.295, 7.331], [-4.508, 7.816, 7.331], [10.206, 0.082, 7.0], [-6.023, 10.439, 7.0], [-1.752, 8.959, 7.0], [2.519, 7.48, 7.0], [6.79, 6.0, 7.0], [-2.606, 4.521, 7.0], [1.664, 3.041, 7.0], [5.936, 1.562, 7.0]]}, "structure_after_dft": {"cell_A": [[13.667, 0.0, 0.0], [-6.834, 11.836, 0.0], [0.0, 0.0, 29.716]], "symbols": ["I", "Pb", "I", "I", "Pb", "I", "I", "Pb", "I", "I", "Pb", "I", "I", "Pb", "I", "I", "Pb", "I", "I", "Pb", "I", "I", "Pb", "I", "I", "Pb", "I", "Sn", "Sn", "Sn", "Sn", "Sn", "Sn", "Sn", "Sn", "Sn", "Sn", "Sn", "Sn", "Sn", "Sn", "Sn", "Sn", "Sn", "Sn", "Sn", "Sn", "Sn", "Sn", "Sn", "Sn", "Sn", "Sn", "Sn", "Sn", "Sn", "Sn", "Sn", "Sn", "Sn", "Sn", "Sn", "Sn", "Sn", "Sn", "Sn", "Sn", "Sn", "Sn", "Sn", "Sn", "Sn", "Sn", "Sn", "Sn", "Sn", "Sn", "Sn", "Sn", "Sn", "Sn", "Sn", "Sn", "Sn", "Sn", "Sn", "Sn", "Sn", "Sn", "Sn", "Sn"], "positions_A": [[11.508, 0.366, 22.752], [11.535, 3.015, 20.883], [13.803, 1.733, 18.948], [9.22, 4.356, 22.699], [9.227, 6.945, 20.756], [11.546, 5.59, 18.919], [6.982, 8.264, 22.673], [6.951, 10.918, 20.834], [9.21, 9.616, 18.917], [16.055, 0.411, 22.722], [16.082, 3.022, 20.823], [18.36, 1.66, 18.925], [13.834, 4.329, 22.739], [13.791, 6.949, 20.829], [16.069, 5.664, 18.914], [11.479, 8.234, 22.695], [11.496, 10.896, 20.849], [13.763, 9.589, 18.958], [20.596, 0.402, 22.728], [20.616, 3.018, 20.814], [22.938, 1.678, 18.994], [18.371, 4.358, 22.698], [18.358, 6.962, 20.782], [20.613, 5.621, 18.852], [16.088, 8.232, 22.718], [16.058, 10.888, 20.88], [18.323, 9.631, 18.94], [-2.661, 10.544, 15.402], [1.617, 9.043, 15.399], [5.873, 7.587, 15.399], [-3.534, 6.114, 15.393], [0.745, 4.62, 15.403], [5.017, 3.162, 15.392], [9.297, 1.654, 15.371], [-0.096, 0.166, 15.394], [7.839, 4.181, 15.097], [12.105, 2.703, 15.092], [2.708, 1.239, 15.096], [0.152, 11.58, 15.091], [4.41, 10.12, 15.07], [8.681, 8.642, 15.087], [-0.716, 7.152, 15.096], [3.554, 5.684, 15.086], [-1.788, 9.016, 12.762], [2.483, 7.537, 12.762], [6.754, 6.057, 12.762], [-2.642, 4.578, 12.762], [1.629, 3.098, 12.762], [5.9, 1.619, 12.762], [10.171, 0.139, 12.762], [-6.058, 10.496, 12.762], [8.656, 2.763, 12.471], [-0.74, 1.283, 12.471], [-3.302, 11.64, 12.471], [0.969, 10.16, 12.471], [5.24, 8.681, 12.471], [-4.157, 7.201, 12.471], [0.114, 5.722, 12.471], [4.385, 4.242, 12.471], [-1.012, 7.676, 9.917], [3.258, 6.197, 9.917], [7.53, 4.717, 9.917], [-1.867, 3.238, 9.917], [2.404, 1.758, 9.917], [6.675, 0.279, 9.917], [4.113, 10.635, 9.917], [-5.284, 9.156, 9.917], [9.431, 1.422, 9.638], [-6.798, 11.779, 9.638], [-2.527, 10.3, 9.638], [1.744, 8.82, 9.638], [6.015, 7.341, 9.638], [-3.382, 5.861, 9.638], [0.889, 4.382, 9.638], [5.16, 2.902, 9.638], [-0.238, 6.336, 7.303], [4.034, 4.857, 7.303], [8.304, 3.377, 7.303], [-1.092, 1.898, 7.303], [3.179, 0.418, 7.303], [0.617, 10.775, 7.303], [4.888, 9.295, 7.303], [-4.508, 7.816, 7.303], [10.206, 0.082, 7.01], [-6.023, 10.439, 7.01], [-1.752, 8.959, 7.01], [2.519, 7.48, 7.01], [6.79, 6.0, 7.01], [-2.606, 4.521, 7.01], [1.664, 3.041, 7.01], [5.936, 1.562, 7.01]]}}, {"contact_thickness": "10 planes", "contact_strains": [0.0268, 0.0112], "area_A2": 161.77, "weight": 0.5, "values": {"electron_barrier_eV": -0.276, "hole_barrier_eV": 2.73, "work_function_of_slab_underside_eV": 4.093, "vacuum_level_change_on_adding_sheet_eV": -0.104, "rigid_work_of_separation_J_per_m2": 0.238, "spacing_between_outer_planes_A": 3.496}, "largest_force_eV_per_A": 0.028, "structure_from_learned_potential": {"cell_A": [[13.667, 0.0, 0.0], [-6.834, 11.836, 0.0], [0.0, 0.0, 32.362]], "symbols": ["I", "Pb", "I", "I", "Pb", "I", "I", "Pb", "I", "I", "Pb", "I", "I", "Pb", "I", "I", "Pb", "I", "I", "Pb", "I", "I", "Pb", "I", "I", "Pb", "I", "Sn", "Sn", "Sn", "Sn", "Sn", "Sn", "Sn", "Sn", "Sn", "Sn", "Sn", "Sn", "Sn", "Sn", "Sn", "Sn", "Sn", "Sn", "Sn", "Sn", "Sn", "Sn", "Sn", "Sn", "Sn", "Sn", "Sn", "Sn", "Sn", "Sn", "Sn", "Sn", "Sn", "Sn", "Sn", "Sn", "Sn", "Sn", "Sn", "Sn", "Sn", "Sn", "Sn", "Sn", "Sn", "Sn", "Sn", "Sn", "Sn", "Sn", "Sn", "Sn", "Sn", "Sn", "Sn", "Sn", "Sn", "Sn", "Sn", "Sn", "Sn", "Sn", "Sn", "Sn", "Sn", "Sn", "Sn", "Sn", "Sn", "Sn", "Sn", "Sn", "Sn", "Sn", "Sn", "Sn", "Sn", "Sn", "Sn", "Sn"], "positions_A": [[11.525, 0.362, 25.348], [11.542, 3.019, 23.504], [13.801, 1.728, 21.55], [9.24, 4.345, 25.344], [9.236, 6.947, 23.405], [11.557, 5.601, 21.547], [6.981, 8.27, 25.302], [6.96, 10.91, 23.425], [9.227, 9.591, 21.525], [16.065, 0.384, 25.326], [16.084, 3.019, 23.449], [18.375, 1.674, 21.546], [13.834, 4.332, 25.362], [13.805, 6.956, 23.457], [16.08, 5.653, 21.533], [11.501, 8.25, 25.319], [11.507, 10.894, 23.445], [13.786, 9.582, 21.548], [20.619, 0.374, 25.342], [20.623, 3.02, 23.471], [22.927, 1.696, 21.613], [18.355, 4.349, 25.332], [18.373, 6.959, 23.404], [20.64, 5.604, 21.483], [16.106, 8.246, 25.332], [16.067, 10.883, 23.477], [18.339, 9.599, 21.527], [-2.608, 10.471, 18.135], [1.649, 8.969, 18.127], [5.91, 7.516, 18.112], [-3.493, 6.059, 18.1], [0.776, 4.541, 18.124], [5.04, 3.095, 18.094], [9.319, 1.614, 18.076], [-0.048, 0.093, 18.137], [7.846, 4.165, 17.762], [12.127, 2.655, 17.736], [2.732, 1.186, 17.737], [0.178, 11.544, 17.737], [4.434, 10.077, 17.725], [8.708, 8.613, 17.742], [-0.689, 7.11, 17.737], [3.562, 5.644, 17.745], [-1.788, 9.016, 15.541], [2.483, 7.537, 15.541], [6.754, 6.057, 15.541], [-2.642, 4.578, 15.541], [1.629, 3.098, 15.541], [5.9, 1.619, 15.541], [10.171, 0.139, 15.541], [-6.058, 10.496, 15.541], [8.656, 2.763, 15.12], [-0.74, 1.283, 15.12], [-3.302, 11.64, 15.12], [0.969, 10.16, 15.12], [5.24, 8.681, 15.12], [-4.157, 7.201, 15.12], [0.114, 5.722, 15.12], [4.385, 4.242, 15.12], [-1.012, 7.676, 12.756], [3.258, 6.197, 12.756], [7.53, 4.717, 12.756], [-1.867, 3.238, 12.756], [2.404, 1.758, 12.756], [6.675, 0.279, 12.756], [4.113, 10.635, 12.756], [-5.284, 9.156, 12.756], [9.431, 1.422, 12.38], [-6.798, 11.779, 12.38], [-2.527, 10.3, 12.38], [1.744, 8.82, 12.38], [6.015, 7.341, 12.38], [-3.382, 5.861, 12.38], [0.889, 4.382, 12.38], [5.16, 2.902, 12.38], [-0.238, 6.336, 9.998], [4.034, 4.857, 9.998], [8.304, 3.377, 9.998], [-1.092, 1.898, 9.998], [3.179, 0.418, 9.998], [0.617, 10.775, 9.998], [4.888, 9.295, 9.998], [-4.508, 7.816, 9.998], [10.206, 0.082, 9.6], [-6.023, 10.439, 9.6], [-1.752, 8.959, 9.6], [2.519, 7.48, 9.6], [6.79, 6.0, 9.6], [-2.606, 4.521, 9.6], [1.664, 3.041, 9.6], [5.936, 1.562, 9.6], [0.538, 4.996, 7.381], [4.809, 3.516, 7.381], [9.08, 2.037, 7.381], [-0.317, 0.558, 7.381], [-2.879, 10.914, 7.381], [1.392, 9.435, 7.381], [5.663, 7.955, 7.381], [-3.733, 6.476, 7.381], [4.148, 10.578, 7.0], [-5.248, 9.099, 7.0], [-0.977, 7.619, 7.0], [3.294, 6.14, 7.0], [7.565, 4.66, 7.0], [-1.832, 3.181, 7.0], [2.44, 1.701, 7.0], [6.71, 0.222, 7.0]]}, "structure_after_dft": {"cell_A": [[13.667, 0.0, 0.0], [-6.834, 11.836, 0.0], [0.0, 0.0, 32.362]], "symbols": ["I", "Pb", "I", "I", "Pb", "I", "I", "Pb", "I", "I", "Pb", "I", "I", "Pb", "I", "I", "Pb", "I", "I", "Pb", "I", "I", "Pb", "I", "I", "Pb", "I", "Sn", "Sn", "Sn", "Sn", "Sn", "Sn", "Sn", "Sn", "Sn", "Sn", "Sn", "Sn", "Sn", "Sn", "Sn", "Sn", "Sn", "Sn", "Sn", "Sn", "Sn", "Sn", "Sn", "Sn", "Sn", "Sn", "Sn", "Sn", "Sn", "Sn", "Sn", "Sn", "Sn", "Sn", "Sn", "Sn", "Sn", "Sn", "Sn", "Sn", "Sn", "Sn", "Sn", "Sn", "Sn", "Sn", "Sn", "Sn", "Sn", "Sn", "Sn", "Sn", "Sn", "Sn", "Sn", "Sn", "Sn", "Sn", "Sn", "Sn", "Sn", "Sn", "Sn", "Sn", "Sn", "Sn", "Sn", "Sn", "Sn", "Sn", "Sn", "Sn", "Sn", "Sn", "Sn", "Sn", "Sn", "Sn", "Sn", "Sn"], "positions_A": [[11.514, 0.356, 25.346], [11.543, 3.014, 23.485], [13.801, 1.729, 21.548], [9.225, 4.357, 25.305], [9.24, 6.944, 23.363], [11.561, 5.585, 21.522], [6.999, 8.261, 25.28], [6.962, 10.913, 23.432], [9.222, 9.614, 21.517], [16.058, 0.406, 25.326], [16.09, 3.02, 23.427], [18.365, 1.658, 21.53], [13.839, 4.332, 25.341], [13.808, 6.947, 23.426], [16.088, 5.658, 21.516], [11.498, 8.228, 25.295], [11.504, 10.894, 23.449], [13.767, 9.591, 21.551], [20.615, 0.393, 25.325], [20.625, 3.018, 23.424], [22.94, 1.688, 21.592], [18.368, 4.344, 25.31], [18.372, 6.957, 23.393], [20.622, 5.62, 21.459], [16.096, 8.24, 25.318], [16.067, 10.884, 23.468], [18.34, 9.609, 21.536], [-2.65, 10.521, 18.044], [1.625, 9.036, 18.043], [5.885, 7.565, 18.042], [-3.516, 6.092, 18.026], [0.757, 4.599, 18.044], [5.026, 3.133, 18.027], [9.298, 1.652, 18.002], [-0.094, 0.153, 18.041], [7.829, 4.196, 17.754], [12.102, 2.706, 17.751], [2.703, 1.233, 17.752], [0.149, 11.587, 17.753], [4.414, 10.113, 17.722], [8.684, 8.638, 17.737], [-0.71, 7.155, 17.752], [3.557, 5.68, 17.736], [-1.788, 9.016, 15.554], [2.483, 7.537, 15.554], [6.754, 6.057, 15.554], [-2.642, 4.578, 15.554], [1.629, 3.098, 15.554], [5.9, 1.619, 15.554], [10.171, 0.139, 15.554], [-6.058, 10.496, 15.554], [8.656, 2.763, 15.066], [-0.74, 1.283, 15.066], [-3.302, 11.64, 15.066], [0.969, 10.16, 15.066], [5.24, 8.681, 15.066], [-4.157, 7.201, 15.066], [0.114, 5.722, 15.066], [4.385, 4.242, 15.066], [-1.012, 7.676, 12.805], [3.258, 6.197, 12.805], [7.53, 4.717, 12.805], [-1.867, 3.238, 12.805], [2.404, 1.758, 12.805], [6.675, 0.279, 12.805], [4.113, 10.635, 12.805], [-5.284, 9.156, 12.805], [9.431, 1.422, 12.333], [-6.798, 11.779, 12.333], [-2.527, 10.3, 12.333], [1.744, 8.82, 12.333], [6.015, 7.341, 12.333], [-3.382, 5.861, 12.333], [0.889, 4.382, 12.333], [5.16, 2.902, 12.333], [-0.238, 6.336, 10.062], [4.034, 4.857, 10.062], [8.304, 3.377, 10.062], [-1.092, 1.898, 10.062], [3.179, 0.418, 10.062], [0.617, 10.775, 10.062], [4.888, 9.295, 10.062], [-4.508, 7.816, 10.062], [10.206, 0.082, 9.591], [-6.023, 10.439, 9.591], [-1.752, 8.959, 9.591], [2.519, 7.48, 9.591], [6.79, 6.0, 9.591], [-2.606, 4.521, 9.591], [1.664, 3.041, 9.591], [5.936, 1.562, 9.591], [0.538, 4.996, 7.421], [4.809, 3.516, 7.421], [9.08, 2.037, 7.421], [-0.317, 0.558, 7.421], [-2.879, 10.914, 7.421], [1.392, 9.435, 7.421], [5.663, 7.955, 7.421], [-3.733, 6.476, 7.421], [4.148, 10.578, 7.063], [-5.248, 9.099, 7.063], [-0.977, 7.619, 7.063], [3.294, 6.14, 7.063], [7.565, 4.66, 7.063], [-1.832, 3.181, 7.063], [2.44, 1.701, 7.063], [6.71, 0.222, 7.063]]}}], "notes_on_the_results": {"notes": ["a negative electron barrier means that there is none, and its size is overstated, by up to 0.62 eV, since in the slab's own method, which has no spin–orbit coupling, that band begins to fill so much later"]}, "run_times": ["starting structure from the learned potential PET-MAD, 2 runs (91 to 107 atoms): 31 to 32 s each on 16 vCPUs (AMD EPYC).", "r²SCAN+rVV10 relaxation in our DFT code (91 atoms): 1,211 s on 16 vCPUs (AMD EPYC).", "r²SCAN+rVV10 single point in our DFT code, 2 runs (91 to 107 atoms): 168 to 270 s each on 60 vCPUs (AMD EPYC, Intel Xeon).", "r²SCAN+rVV10 single points on the whole and its two parts in our DFT code (91 atoms): 382 s on 16 vCPUs (AMD EPYC).", "r²SCAN+rVV10 relaxation in our DFT code (107 atoms): 461 s on 60 vCPUs (AMD EPYC).", "r²SCAN+rVV10 single points on the whole and its two parts in our DFT code (107 atoms): 259 s on 60 vCPUs (AMD EPYC).", "HSE06 run on the free sheet of PbI₂ for its spin–orbit shifts, without the coupling, started from r²SCAN, in our DFT code (3 atoms): 760 s on 16 vCPUs (Intel Xeon).", "HSE06 run on the free sheet of PbI₂ for its spin–orbit shifts, with the coupling, started from r²SCAN, in our DFT code (3 atoms): 3,174 s on 16 vCPUs (Intel Xeon)."]}